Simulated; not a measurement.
{"material": "amorphous Ti₀.₆Be₀.₄O₁.₆ on monolayer WS₂", "family": "amorphous insulators on monolayer channels", "design": {"channel": "WS2", "host": "Ti", "guest": "Be", "share": 0.4, "nitrogen": 0}, "what": "one periodic stack of amorphous Ti₀.₆Be₀.₄O₁.₆ and monolayer WS₂, with two interfaces", "formula": "Be20Ti30W12H8O84S24", "method": "A stack is periodic, with one perfect trigonal prismatic sheet of 12 formula units between the two faces of a film of the insulator. The film was melted and quenched alone by the learned potential PET-MAD, with every mass set to 25 u, and four hydrogens on each face, which extra anions balance (two H₂O in an oxide). Restraints kept it within 21 Å, the anions apart, and each hydrogen on an anion near its face. That potential, with D3's dispersion, laid the sheet on the film and set the stack's height. Then r²SCAN+rVV10 relaxed its atoms for up to about eight steps at Γ, and r²SCAN at one other k-point lined up the sheet and the film's middle by the potentials at their atoms. The insulator's edges are medians over 6 cells of the glass alone, which PET-MAD quenched and r²SCAN relaxed. They are from PBE0 with 1/ε∞ of exact exchange, in one snapshot of PET-MAD's zero-point and 300 K vibrations. The sheet is cut from the 2H crystal, as r²SCAN+rVV10 relaxes that. Its edges are the free sheet's in HSE06, each moved as spin–orbit coupling moves r²SCAN's. The code is our DFT code, but for the crystal, the spin–orbit shifts and the glass's ε∞, which are VASP's.", "check_against_measurements": {"summary": "This method failed its check, against 20 barriers for holes by photoemission on MoS₂ and WS₂ of one or more layers. A change of insulator was 1.31 eV off (root mean square), where 0.5 was allowed and predicting no change gives 1.28. The values were 1.0 eV off, and the worst, one each of TiO₂ and ZnO, 2.5 eV. Three changes of channel on silica were 0.95 eV off, against 0.57. Six conduction edges by internal photoemission were from 0.4 eV too low to 1.4 eV too high. These figures are from before hydrogen was tethered to the anions in the melt. The channel's gap, which the barrier for electrons subtracts, is unchecked, as are the density, the permittivity and the bonds.", "properties": {}}, "caveats": ["The barriers rest on the dipoles of the film's faces, which the potential and the assumed amount of hydrogen set, and the standard errors leave that out. The potential feels no long-range field, and nothing keeps a film unpolarised. So a stack's barriers are for the film's middle, between faces whose own can differ by 2 eV. An insulator that is grown on a sheet may meet it quite differently, and its screening of the sheet's gap isn't included.", "A stack has a gap if r²SCAN gives it over 0.3 eV at its one k-point. The others are averaged in, and the mean is unsound if they are the majority.", "By our own rule, a cell is partly crystallised if its cations' strongest Bragg peak is over half a perfect crystal's. Glassy ones have 0.15 to 0.4 of it, and some lie between.", "The hybrid's gaps of these glasses can miss those of real films by about 2 eV either way. Silica's is 9.9 eV against a measured 8.9 (Afanas'ev and Stesmans, 2000).", "The quick quench leaves defects in some films, such as molecules of water, or silicon with under four anions."], "this_stack": {"electron_barrier_ev": 0.89, "hole_barrier_ev": 2.072, "r2scan_gap_at_one_k_point_ev": 2.218}, "mean_of_all_stacks": {"electron_barrier_ev": 0.59, "hole_barrier_ev": 2.372, "percent_with_a_gap": 100.0}, "partly_crystallised": false, "strongest_bragg_peak_of_the_cations": 0.194, "closest_pair_across_without_hydrogen": {"atoms": "S–O", "angstrom": 2.98}, "hydrogens_on_no_anion": 0, "oxygens_with_two_or_more_hydrogens": 3, "quench_ps": 14.7, "structure_from_learned_potential": {"lattice_angstrom": [[10.97, 0.0, 0.0], [-5.485, 9.5, 0.0], [0.0, 0.0, 25.279]], "sites_fractional": [["W", 0.1748, 0.6673, 0.0606], ["S", 0.842, 0.3345, 0.9991], ["S", 0.8419, 0.3351, 0.123], ["W", 0.3408, 0.9998, 0.0599], ["S", 0.0081, 0.6675, 0.9988], ["S", 0.0086, 0.6679, 0.1225], ["W", 0.1747, 0.1674, 0.0607], ["S", 0.8405, 0.8346, 0.9996], ["S", 0.8424, 0.8346, 0.123], ["W", 0.3411, 0.5007, 0.0612], ["S", 0.0076, 0.1673, 0.9994], ["S", 0.0093, 0.1685, 0.123], ["W", 0.5083, 0.834, 0.0615], ["S", 0.1753, 0.5007, 0.999], ["S", 0.1748, 0.5018, 0.1228], ["W", 0.5081, 0.3353, 0.0603], ["S", 0.1744, 0.0011, 0.9985], ["S", 0.1759, 0.0005, 0.1215], ["W", 0.6748, 0.6676, 0.0614], ["S", 0.3411, 0.3344, 0.9989], ["S", 0.3409, 0.333, 0.1224], ["W", 0.8423, 0.0014, 0.0616], ["S", 0.5087, 0.6677, 0.9998], ["S", 0.508, 0.6674, 0.1233], ["W", 0.6767, 0.1685, 0.061], ["S", 0.3429, 0.8338, 0.9989], ["S", 0.3413, 0.8351, 0.1224], ["W", 0.8418, 0.5009, 0.0609], ["S", 0.509, 0.1679, 0.9988], ["S", 0.5079, 0.1678, 0.1206], ["W", 0.0081, 0.8338, 0.0606], ["S", 0.6752, 0.502, 0.9991], ["S", 0.6742, 0.5002, 0.1226], ["W", 0.0084, 0.3348, 0.0611], ["S", 0.6762, 0.0015, 0.0003], ["S", 0.6751, 0.0015, 0.1232], ["O", 0.5362, 0.9007, 0.449], ["O", 0.4233, 0.3886, 0.2449], ["Be", 0.5907, 0.6265, 0.7616], ["Be", 0.8222, 0.483, 0.2956], ["O", 0.5193, 0.966, 0.6335], ["O", 0.0797, 0.7421, 0.462], ["O", 0.6782, 0.6178, 0.536], ["O", 0.326, 0.1417, 0.3255], ["O", 0.7247, 0.1839, 0.6885], ["Be", 0.0747, 0.7831, 0.5203], ["O", 0.343, 0.7529, 0.7042], ["O", 0.1523, 0.7849, 0.7532], ["O", 0.521, 0.3587, 0.5402], ["O", 0.0967, 0.2798, 0.7161], ["Ti", 0.3337, 0.3825, 0.4102], ["O", 0.9747, 0.9799, 0.7609], ["O", 0.3962, 0.2485, 0.4182], ["Be", 0.6916, 0.4779, 0.5532], ["O", 0.0146, 0.4764, 0.4779], ["O", 0.1193, 0.4424, 0.5769], ["O", 0.3998, 0.5986, 0.4171], ["O", 0.2553, 0.6521, 0.5124], ["O", 0.2729, 0.0341, 0.7907], ["O", 0.1209, 0.8206, 0.3587], ["O", 0.364, 0.7647, 0.8096], ["Be", 0.187, 0.8161, 0.4154], ["O", 0.8123, 0.9851, 0.6855], ["O", 0.1538, 0.0942, 0.2291], ["O", 0.9791, 0.8557, 0.5338], ["Ti", 0.9779, 0.0947, 0.3528], ["O", 0.9862, 0.7059, 0.6688], ["Ti", 0.631, 0.7336, 0.5858], ["Be", 0.3931, 0.1926, 0.7852], ["O", 0.8093, 0.9377, 0.478], ["O", 0.9519, 0.9406, 0.3114], ["O", 0.4028, 0.3492, 0.677], ["O", 0.463, 0.0309, 0.7208], ["Ti", 0.3001, 0.6307, 0.3579], ["Ti", 0.0306, 0.3932, 0.3027], ["O", 0.1592, 0.2081, 0.3893], ["O", 0.5197, 0.0221, 0.8163], ["Ti", 0.0115, 0.0954, 0.6881], ["O", 0.0973, 0.5021, 0.8142], ["Ti", 0.3436, 0.4785, 0.2828], ["O", 0.21, 0.0957, 0.4834], ["Ti", 0.6608, 0.155, 0.764], ["Be", 0.9332, 0.8586, 0.5918], ["Be", 0.2654, 0.8594, 0.593], ["O", 0.0402, 0.1421, 0.5254], ["O", 0.9157, 0.416, 0.6279], ["O", 0.754, 0.6872, 0.3756], ["Ti", 0.9608, 0.4764, 0.5531], ["O", 0.9906, 0.2043, 0.3004], ["Ti", 0.471, 0.301, 0.2939], ["O", 0.661, 0.4025, 0.312], ["Ti", 0.9372, 0.8042, 0.3545], ["Ti", 0.1423, 0.6924, 0.6963], ["Be", 0.2095, 0.2238, 0.5142], ["Ti", 0.3046, 0.5871, 0.5784], ["O", 0.0169, 0.6507, 0.5598], ["O", 0.4878, 0.6829, 0.5264], ["O", 0.2797, 0.7315, 0.6102], ["Ti", 0.5497, 0.864, 0.8253], ["Ti", 0.7093, 0.051, 0.6273], ["O", 0.617, 0.5115, 0.79], ["Ti", 0.8682, 0.37, 0.4329], ["Be", 0.3872, 0.6311, 0.6915], ["O", 0.5238, 0.1308, 0.5139], ["O", 0.9987, 0.1975, 0.6273], ["O", 0.245, 0.8973, 0.5376], ["Be", 0.9744, 0.4222, 0.7681], ["Ti", 0.306, 0.3738, 0.7276], ["O", 0.2489, 0.2121, 0.5809], ["O", 0.4307, 0.5654, 0.738], ["Ti", 0.4071, 0.7228, 0.4659], ["Ti", 0.4969, 0.4981, 0.5109], ["O", 0.6996, 0.482, 0.6168], ["Be", 0.6856, 0.2238, 0.5257], ["O", 0.8101, 0.0517, 0.3829], ["O", 0.9162, 0.642, 0.3103], ["O", 0.2561, 0.7129, 0.4171], ["O", 0.2733, 0.9506, 0.6411], ["O", 0.0387, 0.9954, 0.6219], ["Ti", 0.9937, 0.9826, 0.4849], ["O", 0.7274, 0.7048, 0.72], ["Be", 0.643, 0.4051, 0.7588], ["O", 0.7114, 0.006, 0.7766], ["Be", 0.0687, 0.6877, 0.3242], ["Ti", 0.3508, 0.9138, 0.7713], ["O", 0.1837, 0.4309, 0.251], ["Ti", 0.7824, 0.8917, 0.7512], ["O", 0.2958, 0.3734, 0.4842], ["Be", 0.1404, 0.0141, 0.7591], ["O", 0.1741, 0.0783, 0.7022], ["O", 0.0141, 0.9515, 0.4098], ["Ti", 0.7252, 0.0199, 0.4462], ["O", 0.4191, 0.6643, 0.3025], ["O", 0.4294, 0.1423, 0.2373], ["Ti", 0.3507, 0.0449, 0.4932], ["Be", 0.4415, 0.0493, 0.6583], ["O", 0.7299, 0.187, 0.5844], ["O", 0.4561, 0.4289, 0.3435], ["Ti", 0.7119, 0.3221, 0.6475], ["O", 0.3148, 0.9746, 0.4248], ["Ti", 0.6485, 0.5016, 0.3822], ["O", 0.634, 0.7616, 0.7982], ["O", 0.7611, 0.4452, 0.4126], ["O", 0.1416, 0.6028, 0.3205], ["O", 0.2549, 0.5037, 0.6592], ["O", 0.952, 0.3612, 0.3752], ["Be", 0.1726, 0.0042, 0.6503], ["Be", 0.0747, 0.1404, 0.5861], ["Be", 0.1357, 0.6355, 0.4692], ["O", 0.4953, 0.7126, 0.6382], ["O", 0.7689, 0.1979, 0.4718], ["O", 0.7727, 0.3996, 0.5303], ["Ti", 0.0642, 0.3856, 0.6529], ["O", 0.5553, 0.2537, 0.7776], ["O", 0.4159, 0.4873, 0.5842], ["O", 0.5441, 0.4963, 0.4402], ["O", 0.7945, 0.7532, 0.6194], ["Ti", 0.4232, 0.3215, 0.6069], ["Be", 0.421, 0.8084, 0.6474], ["O", 0.7369, 0.4458, 0.7085], ["O", 0.5164, 0.2117, 0.6349], ["O", 0.5765, 0.8603, 0.8958], ["O", 0.8292, 0.304, 0.7831], ["Ti", 0.7994, 0.6262, 0.6707], ["O", 0.0504, 0.5029, 0.7161], ["O", 0.2339, 0.4406, 0.3496], ["O", 0.3323, 0.2943, 0.7832], ["O", 0.8963, 0.4075, 0.2718], ["Ti", 0.2518, 0.0929, 0.3919], ["O", 0.7112, 0.919, 0.5801], ["H", 0.154, 0.1819, 0.2327], ["H", 0.3269, 0.1069, 0.2337], ["H", 0.4682, 0.1662, 0.2017], ["H", 0.0822, 0.0318, 0.254], ["H", 0.5466, 0.4606, 0.8164], ["H", 0.0849, 0.4761, 0.8509], ["H", 0.5325, 0.8978, 0.9184], ["H", 0.1878, 0.5916, 0.8097]]}, "structure_after_r2scan": {"lattice_angstrom": [[10.97, 0.0, 0.0], [-5.485, 9.5, 0.0], [0.0, 0.0, 25.279]], "sites_fractional": [["W", 0.2874, 0.673, 0.0662], ["S", 0.9549, 0.3406, 0.0038], ["S", 0.956, 0.3407, 0.1282], ["W", 0.4553, 0.0081, 0.0656], ["S", 0.1212, 0.6733, 0.0039], ["S", 0.1213, 0.6738, 0.1284], ["W", 0.2887, 0.1742, 0.0652], ["S", 0.955, 0.8407, 0.0036], ["S", 0.9547, 0.8401, 0.1277], ["W", 0.4553, 0.5075, 0.0654], ["S", 0.1212, 0.1739, 0.0035], ["S", 0.1224, 0.1747, 0.1275], ["W", 0.6224, 0.8408, 0.0661], ["S", 0.2883, 0.5077, 0.0036], ["S", 0.2891, 0.507, 0.1278], ["W", 0.6219, 0.341, 0.0653], ["S", 0.2882, 0.0069, 0.0033], ["S", 0.2889, 0.0074, 0.1271], ["W", 0.7883, 0.6739, 0.0657], ["S", 0.4554, 0.3411, 0.0031], ["S", 0.4552, 0.3405, 0.1271], ["W", 0.9549, 0.0072, 0.0658], ["S", 0.6221, 0.6747, 0.0036], ["S", 0.6215, 0.6735, 0.1279], ["W", 0.7891, 0.1739, 0.066], ["S", 0.4538, 0.8399, 0.005], ["S", 0.4551, 0.841, 0.128], ["W", 0.955, 0.507, 0.0661], ["S", 0.6227, 0.1741, 0.0036], ["S", 0.6219, 0.1745, 0.1278], ["W", 0.1216, 0.8403, 0.0657], ["S", 0.789, 0.5077, 0.0037], ["S", 0.7879, 0.5071, 0.1279], ["W", 0.122, 0.341, 0.0657], ["S", 0.7886, 0.0074, 0.0038], ["S", 0.7889, 0.0073, 0.1282], ["O", 0.5078, 0.8985, 0.4447], ["O", 0.3647, 0.3622, 0.243], ["Be", 0.5628, 0.6326, 0.7593], ["Be", 0.7879, 0.4892, 0.2927], ["O", 0.4907, 0.9648, 0.6364], ["O", 0.0534, 0.7423, 0.461], ["O", 0.6475, 0.6115, 0.5336], ["O", 0.2955, 0.1371, 0.3235], ["O", 0.6897, 0.188, 0.6889], ["Be", 0.0473, 0.7845, 0.5186], ["O", 0.3068, 0.7407, 0.6968], ["O", 0.1324, 0.7953, 0.7572], ["O", 0.4885, 0.3522, 0.5378], ["O", 0.0652, 0.2806, 0.7155], ["Ti", 0.2988, 0.3779, 0.4075], ["O", 0.943, 0.983, 0.7622], ["O", 0.3631, 0.2455, 0.416], ["Be", 0.657, 0.4728, 0.5522], ["O", 0.9799, 0.4778, 0.4765], ["O", 0.0857, 0.4442, 0.5752], ["O", 0.3655, 0.5926, 0.4125], ["O", 0.2246, 0.6418, 0.5069], ["O", 0.2415, 0.0493, 0.7956], ["O", 0.0917, 0.8232, 0.3577], ["O", 0.3433, 0.7817, 0.8111], ["Be", 0.1588, 0.8162, 0.4139], ["O", 0.7856, 0.9924, 0.6843], ["O", 0.1546, 0.0019, 0.2301], ["O", 0.9483, 0.8539, 0.532], ["Ti", 0.947, 0.0973, 0.3495], ["O", 0.9549, 0.7097, 0.671], ["Ti", 0.602, 0.7317, 0.5825], ["Be", 0.3631, 0.2059, 0.7855], ["O", 0.7748, 0.9337, 0.4785], ["O", 0.9263, 0.9441, 0.3105], ["O", 0.3652, 0.3435, 0.675], ["O", 0.4209, 0.0241, 0.7231], ["Ti", 0.2651, 0.625, 0.3543], ["Ti", 0.991, 0.3953, 0.3], ["O", 0.1267, 0.2043, 0.3865], ["O", 0.5003, 0.0402, 0.8197], ["Ti", 0.9848, 0.0983, 0.6868], ["O", 0.0678, 0.512, 0.8138], ["Ti", 0.2952, 0.4661, 0.2787], ["O", 0.1763, 0.0948, 0.4804], ["Ti", 0.6369, 0.1665, 0.7641], ["Be", 0.9048, 0.8558, 0.5903], ["Be", 0.2313, 0.8505, 0.5907], ["O", 0.0081, 0.1406, 0.5247], ["O", 0.8834, 0.4158, 0.6266], ["O", 0.72, 0.6912, 0.3736], ["Ti", 0.9328, 0.4804, 0.5524], ["O", 0.9531, 0.2071, 0.2986], ["Ti", 0.4347, 0.2973, 0.2924], ["O", 0.6289, 0.4132, 0.3097], ["Ti", 0.9048, 0.8048, 0.3538], ["Ti", 0.1213, 0.7091, 0.6987], ["Be", 0.1765, 0.2219, 0.5117], ["Ti", 0.2759, 0.5821, 0.5731], ["O", 0.9961, 0.6572, 0.5612], ["O", 0.4607, 0.6807, 0.522], ["O", 0.2735, 0.7382, 0.5998], ["Ti", 0.5303, 0.8789, 0.8252], ["Ti", 0.6785, 0.0477, 0.6273], ["O", 0.5902, 0.5192, 0.7886], ["Ti", 0.8331, 0.3703, 0.4318], ["Be", 0.3593, 0.6286, 0.6868], ["O", 0.496, 0.1268, 0.5121], ["O", 0.9767, 0.2005, 0.626], ["O", 0.2153, 0.9032, 0.5373], ["Be", 0.9506, 0.4333, 0.7657], ["Ti", 0.2758, 0.3802, 0.7253], ["O", 0.22, 0.2088, 0.5778], ["O", 0.4055, 0.5701, 0.7345], ["Ti", 0.3783, 0.7192, 0.4616], ["Ti", 0.4666, 0.4931, 0.5079], ["O", 0.6588, 0.4748, 0.6162], ["Be", 0.6565, 0.222, 0.5251], ["O", 0.7817, 0.0521, 0.3826], ["O", 0.8859, 0.6477, 0.3078], ["O", 0.2276, 0.7137, 0.4134], ["O", 0.2298, 0.9256, 0.6436], ["O", 0.0095, 0.9926, 0.621], ["Ti", 0.961, 0.9813, 0.4835], ["O", 0.7004, 0.7113, 0.7181], ["Be", 0.6136, 0.4115, 0.757], ["O", 0.6814, 0.0135, 0.7744], ["Be", 0.037, 0.6901, 0.3229], ["Ti", 0.3263, 0.9363, 0.7806], ["O", 0.1406, 0.4364, 0.2475], ["Ti", 0.753, 0.8966, 0.7501], ["O", 0.2627, 0.3711, 0.4818], ["Be", 0.1078, 0.0183, 0.7617], ["O", 0.1404, 0.07, 0.7029], ["O", 0.9812, 0.9463, 0.4098], ["Ti", 0.6957, 0.0194, 0.4455], ["O", 0.38, 0.6535, 0.2984], ["O", 0.4482, 0.146, 0.2437], ["Ti", 0.3217, 0.0499, 0.4928], ["Be", 0.4065, 0.0409, 0.6603], ["O", 0.6957, 0.1864, 0.5853], ["O", 0.4192, 0.4246, 0.3415], ["Ti", 0.6779, 0.3181, 0.6436], ["O", 0.2851, 0.9751, 0.4248], ["Ti", 0.6168, 0.5042, 0.3788], ["O", 0.6045, 0.7687, 0.7952], ["O", 0.7283, 0.4489, 0.4116], ["O", 0.1057, 0.6023, 0.3185], ["O", 0.2276, 0.498, 0.6558], ["O", 0.9154, 0.3637, 0.3735], ["Be", 0.1333, 0.9878, 0.6524], ["Be", 0.048, 0.1389, 0.5849], ["Be", 0.1061, 0.6336, 0.4663], ["O", 0.4735, 0.7104, 0.6363], ["O", 0.7399, 0.1978, 0.4713], ["O", 0.7421, 0.3983, 0.5309], ["Ti", 0.036, 0.3894, 0.6517], ["O", 0.5235, 0.2595, 0.7751], ["O", 0.3856, 0.4842, 0.5807], ["O", 0.5104, 0.4933, 0.4372], ["O", 0.7645, 0.7501, 0.6163], ["Ti", 0.3925, 0.3171, 0.6055], ["Be", 0.3954, 0.8038, 0.643], ["O", 0.7056, 0.4492, 0.7069], ["O", 0.4772, 0.2018, 0.6345], ["O", 0.5824, 0.8823, 0.8929], ["O", 0.8046, 0.3143, 0.7817], ["Ti", 0.7681, 0.6262, 0.6702], ["O", 0.0277, 0.5112, 0.7139], ["O", 0.1934, 0.4338, 0.3458], ["O", 0.303, 0.3058, 0.7822], ["O", 0.8562, 0.4089, 0.2693], ["Ti", 0.2187, 0.0875, 0.3902], ["O", 0.6798, 0.9201, 0.5794], ["H", 0.1531, 0.084, 0.2174], ["H", 0.3478, 0.0719, 0.2382], ["H", 0.5001, 0.1473, 0.2125], ["H", 0.0871, 0.9682, 0.2592], ["H", 0.5215, 0.4714, 0.816], ["H", 0.0466, 0.4882, 0.8506], ["H", 0.5241, 0.868, 0.9235], ["H", 0.1584, 0.6012, 0.8107]]}, "definitions": "The barrier for holes is the channel's valence edge less the insulator's, and that for electrons is the insulator's conduction edge less the channel's. By our own rule, the glass's valence edge passes over one filled level for every 20 anions, which in oxides usually puts it 0.2 to 0.7 eV under the highest, and with nitrogen can put it further. Its conduction edge passes over up to as many empty levels that are spread over fewer than ten atoms.", "run_times": ["r²SCAN and HSE06 on the channel in our DFT code, 2 runs (3 to 12 atoms): 22 to 28 s each on 16 vCPUs (AMD EPYC, Intel Xeon).", "melt, quench and vibrations of the glass with PET-MAD, 6 runs (117 atoms): 2,431 to 4,009 s each on 4 vCPUs (AMD EPYC).", "r²SCAN relaxation of the glass in our DFT code, 6 runs (117 atoms): 171 to 417 s each on 16 vCPUs (AMD EPYC).", "levels of the glass in our DFT code, once with HSE06 and twice with dielectric-dependent PBE0, 6 runs (117 atoms): 434 to 1,098 s each on 16 vCPUs (AMD EPYC, Intel Xeon).", "melt and quench of the film with PET-MAD, 16 runs (142 atoms): 2,211 to 3,028 s each on 4 vCPUs (AMD EPYC).", "relaxation of the sheet on the film with PET-MAD and D3, 16 runs (178 atoms): 366 to 1,260 s each on 4 vCPUs (AMD EPYC, Intel Xeon).", "r²SCAN+rVV10 relaxation of the stack in our DFT code, 16 runs (178 atoms): 61 to 103 s each on 16 vCPUs (AMD EPYC, Intel Xeon)."]}